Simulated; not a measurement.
{"formula": "SrLa2HfO6", "space_group": "R3", "property": "lattice thermal conductivity", "of": {"temperature_K": 600}, "method": {"name": "the phonons' Boltzmann equation with three-phonon, four-phonon and isotope scattering, and wave-like tunnelling between branches, on forces from r²SCAN", "program": "The DFT code, phono3py 4.13 and FourPhonon 1.3, with our own scripts for the force constants", "known_error": "In our test of r²SCAN near 300 K on 7 crystals with such strongly damped phonons, it was typically a factor of 1.4 from the measured value, and mostly too low."}, "notes": ["The crystal is taken as perfectly ordered, and any mixing of its elements on one kind of site, as in a solid solution, would usually lower the conductivity, and greatly if their masses differ widely.", "The conductivity is a mean over directions, for the perfect lattice as it is at 0 K, whether or not that survives to this temperature.", "The force constants were fitted to the forces in 142 randomly displaced supercells, with Born charges found by perturbation theory with r²SCAN.", "The strongest bonds set the cubic forces' share, which says little of a loosely held atom.", "The carriers' medians are weighted by the heat that each mode carries, and that of the free path needn't be the product of the other two. These medians follow whichever modes still carry the heat, so more scattering can raise them.", "Branches are counted from the lowest at each wavevector.", "The phonons' mesh has 729 wavevectors, and a listed mode's share of the heat is that of all its equivalent wavevectors together. The modes nearest Γ also stand for the longer waves that the mesh misses, so their shares, and those of the lowest frequencies, depend on the mesh.", "Tunnelling between branches is in the conductivity, and is left out of the shares of the heat and of the medians.", "An element's sites are numbered in the order in which the structure lists them.", "Wavevectors q are in the reciprocal axes of the conventional cell.", "The values leave out spin–orbit coupling.", "The remaining notes are on the crystal's structure and ground state.", "The gap in r²SCAN is typically 20 to 30% too narrow, by our tests."], "caution": "Some of these results are doubtful; see the notes after them.", "values": {"conductivity_W_per_m_K": 2.4, "conductivity_by_axis_W_per_m_K": {"a": 2.7, "b": 2.7, "c": 1.9}, "isotopically_pure_conductivity_W_per_m_K": 2.4, "conductivity_in_100_nm_grains_W_per_m_K": 1.9, "conductivity_by_axis_within_one_100_nm_grain_W_per_m_K": {"a": 2.1, "b": 2.1, "c": 1.5}, "frequency_below_which_heat_is_carried_in_100_nm_grains_cm-1": {"50%": 52, "90%": 148}, "percent_of_heat_by_the_lowest_three_branches_in_100_nm_grains": 77, "lattice_thermal_diffusivity_mm2_per_s": 0.99, "isochoric_heat_capacity_MJ_per_m3_K": 2.48, "heat_carriers": {"median_free_path_nm": 28, "median_speed_km_per_s": 2.6, "median_lifetime_ps": 8.5, "percent_of_heat_capacity_that_carries_half_the_heat": 0.43}, "frequency_below_which_heat_is_carried_cm-1": {"50%": 45, "90%": 133}, "percent_of_heat_by_frequency_cm-1": {"0 to 20": 5, "20 to 40": 28, "40 to 60": 36, "60 to 80": 13, "80 to 100": 4, "100 to 120": 3, "120 to 140": 3, "140 to 160": 3, "160 to 180": 1, "over 180": 4}, "percent_of_heat_by_branch": {"1": 19, "2": 33, "3": 30, "4": 2, "5": 2, "6": 2, "7 to 30": 11}, "modes_that_carry_the_most_heat": [{"branch": 3, "at": "q = (1/9, 0, 0)", "equivalent_wavevectors": 6, "frequency_cm-1": 41, "speed_km_per_s": 5.6, "lifetime_ps": 16, "percent_of_heat": 10.0}, {"branch": 2, "at": "q = (1/9, 0, 0)", "equivalent_wavevectors": 6, "frequency_cm-1": 22, "speed_km_per_s": 3.0, "lifetime_ps": 36, "percent_of_heat": 6.3}, {"branch": 3, "at": "q = (1/9, 0, 1/3)", "equivalent_wavevectors": 6, "frequency_cm-1": 51, "speed_km_per_s": 5.0, "lifetime_ps": 10, "percent_of_heat": 4.4}, {"branch": 2, "at": "q = (0, 1/9, 1/3)", "equivalent_wavevectors": 6, "frequency_cm-1": 28, "speed_km_per_s": 3.0, "lifetime_ps": 23, "percent_of_heat": 3.6}, {"branch": 3, "at": "q = (0, 1/9, 1/3)", "equivalent_wavevectors": 6, "frequency_cm-1": 50, "speed_km_per_s": 4.8, "lifetime_ps": 8.1, "percent_of_heat": 3.3}, {"branch": 1, "at": "q = (1/9, 0, 0)", "equivalent_wavevectors": 6, "frequency_cm-1": 17, "speed_km_per_s": 2.4, "lifetime_ps": 29, "percent_of_heat": 3.1}, {"branch": 3, "at": "q = (0, 0, 1/3)", "equivalent_wavevectors": 2, "frequency_cm-1": 31, "speed_km_per_s": 4.0, "lifetime_ps": 23, "percent_of_heat": 2.8}, {"branch": 3, "at": "q = (1/9, 1/9, 0)", "equivalent_wavevectors": 6, "frequency_cm-1": 69, "speed_km_per_s": 5.0, "lifetime_ps": 6.4, "percent_of_heat": 2.5}], "heat_capacity_weighted_anharmonic_linewidth_percent_of_frequency": 6.6, "cubic_forces_at_classical_thermal_displacements_percent_of_harmonic": 22, "four_phonon_percent_of_heat_carrying_phonons_scattering": 7, "tunnelling_percent_of_conductivity": 21}, "structure": {"cell": {"a": 6.019, "c": 15.192}, "sites": [["Sr", "3a", 0, 0, 0], ["La", "3a", 0, 0, 0.228], ["La", "3a", 0, 0, 0.7294], ["Hf", "3a", 0, 0, 0.5098], ["O", "9b", 0.0538, 0.3409, 0.1129], ["O", "9b", 0.0648, 0.6626, 0.2699]], "relaxed_in": "r²SCAN", "starting_structure": "a calculated one from the Alexandria database"}, "ground_state": {"method": "r²SCAN", "program": "dft", "energy_above_hull_meV_per_atom": 75, "magnetic_order": "none"}, "notes_on_the_results": {"notes": ["The conductivity would be 6% higher without four-phonon scattering, and unchanged in the relaxation-time approximation.", "Our own correction for the longest sound waves, which phono3py's mesh samples poorly, gives 14% of the conductivity.", "The grains' walls are taken to scatter every phonon. The conductivity in grains includes 0.52 W/(m K) of tunnelling, which was calculated again with the walls' scattering added to the modes' widths. The values by axis within one grain include tunnelling.", "Tunnelling isn't calculated again for the mean values without four-phonon scattering and with one isotope of each element, but is held at 0.52 W/(m K).", "By the fitted force constants, the lowest optical mode at Γ is 107 cm⁻¹, moving the atoms mostly along c, with 68% of its kinetic energy on La (57% on La1 and 11% on La2) and 22% on Hf; and the lowest mode of the waves that double the cell, at q = (1/2, 0, 1/2), is 48 cm⁻¹, with 41% of its kinetic energy on La (28% on La2 and 13% on La1), 25% on O (15% on O2), 19% on Hf and 16% on Sr. A mode can be low because its atoms are heavy, so these shares needn't show which atom is held most loosely.", "At 600 K its phonons are strongly damped. Heat then also shifts their frequencies, which is left out, and can change the value by a third or more.", "A separate calculation of its harmonic spectrum, by frozen waves, found no imaginary mode at its own wavevectors."]}, "run_times": {"this_property": ["Drawing of randomly displaced supercells: 1 s on 4 vCPUs (AMD EPYC).", "r²SCAN single point, 132 runs: from 9 s (30 atoms, 4 k-points) to 30 s (50 atoms, 4 k-points) on 4 vCPUs (AMD EPYC), summing to 40 min.", "r²SCAN single point, 14 runs (50 atoms): from 7 s (2×2×2 k-mesh) to 15 s (12 k-points) on 16 vCPUs (AMD EPYC), summing to 2.5 min.", "r²SCAN DFPT permittivity and Born charges with their ground state (10 atoms, 4×4×4 k-mesh, further k-points of its own for the field's response): 11 s on 16 vCPUs (AMD EPYC).", "phono3py and FourPhonon, phonon Boltzmann transport with three-phonon scattering and randomly sampled four-phonon processes, after a fit of force constants to given forces (10 atoms, 729 three-phonon q-points): 3.1 min on 16 vCPUs (AMD EPYC).", "Together these used 4.2 vCPU-hours."]}}